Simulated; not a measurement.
{"formula": "Zn5SeS4", "space_group": "I-4m2", "property": "effective masses", "method": {"name": "r²SCAN without spin–orbit coupling or phonons, as the bare bands' conductivity masses, averaged over each edge's carriers at 300 K", "program": "The DFT code and BoltzTraP2 26.3.1", "known_error": "In our tests against HSE06 with spin–orbit coupling, r²SCAN's mean masses were 8% off for the electrons of 12 semiconductors and 13% off for the holes of nine, which were mostly too light."}, "notes": ["A carrier's mass is the harmonic mean over directions.", "The distance to the next band is the least at one k-point, among the states within 0.1 eV of the edge.", "Spin–orbit coupling splits a degenerate valence top, and can make the holes' density-of-states mass lighter.", "The remaining notes are on the crystal's structure and ground state.", "The gap in r²SCAN is typically 20 to 30% too narrow, by our tests."], "values": {"electron_mass_mₑ": 0.19, "electron_masses_by_direction_mₑ": {"in the ab plane": 0.19, "along c": 0.19}, "electron_density_of_states_mass_mₑ": 0.18, "effective_density_of_conduction_states_at_300_K_per_cm3": 2e+18, "conduction_bottom_at": "Γ", "distance_to_the_next_conduction_band_eV": 1.11, "hole_mass_mₑ": 0.77, "hole_masses_by_direction_mₑ": {"in the ab plane": 0.66, "along c": 1.2}, "hole_density_of_states_mass_mₑ": 1.8, "effective_density_of_valence_states_at_300_K_per_cm3": 6e+19, "valence_top_at": "Γ", "distance_to_the_next_valence_band_eV": 0.0}, "structure": {"cell": {"a": 3.851, "c": 27.2}, "sites": [["Zn", "2a", 0, 0, 0], ["Zn", "4e", 0, 0, 0.1957], ["Zn", "4e", 0, 0, 0.4022], ["Se", "2c", 0, 0.5, 0.25], ["S", "4f", 0, 0.5, 0.0489], ["S", "4f", 0, 0.5, 0.6468]], "relaxed_in": "r²SCAN", "starting_structure": "a calculated one from the Materials Project"}, "ground_state": {"method": "r²SCAN", "program": "dft", "energy_above_hull_meV_per_atom": 6, "magnetic_order": "none"}, "notes_on_the_results": {"notes": ["Two bands meet at the valence top."]}, "run_times": {"this_property": ["r²SCAN single point with band energies, 2 runs (10 atoms, 49 k-points): 9 s (bands at 35 k-points) and 19 s (bands at 105 k-points) on 4 vCPUs (AMD EPYC).", "r²SCAN single point with band energies, 4 runs (10 atoms, 49 k-points): from 11 s (bands at 244 k-points) to 21 s (bands at 320 k-points) on 16 vCPUs, summing to 64 s.", "BoltzTraP2, band interpolation and Boltzmann transport (10 atoms, 5 bands, 610 irreducible k-points): 13 s on 4 vCPUs (AMD EPYC).", "Together these used 20 vCPU-minutes."]}}